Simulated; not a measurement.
{"formula": "WMoC", "space_group": "P2_1/c", "property": "optical response and colour of a metal", "method": {"name": "r²SCAN", "program": "dft", "known_error": "In our tests on 21 metals, its reflectance near 633 nm missed the measured one by 4 percentage points in the median, but by 19 to 28 in copper, TiN and AuAl₂, and in an earlier test by 38 in VN."}, "notes": ["The spectrum is that of independent particles, without local fields or spin–orbit coupling. The free electrons' damping isn't calculated, but taken as 0.1 eV. The transitions between bands are smeared by 0.1 eV, and their lifetimes, which would smooth peaks and dips, are left out.", "A reflectance is a flat surface's at normal incidence, and the colour is that of its mirror reflection in daylight. They and ε are means over polarisations. The film is free-standing and has that mean ε, and the sunlight is AM1.5G. The sphere is far smaller than the wavelength, and a value for a range is a mean over photon energy.", "The lowest plasmon is taken as the first energy at which ε₁ rises through zero with an ε₂ under 2, or under 5 if that zero is sharp."], "values": {"unscreened_plasma_energy_of_free_electrons_eV": 4.68, "least_unscreened_plasma_energy_over_polarisations_eV": 4.08, "polarisation_of_plasmon_and_onset": "in the direction in which the crystal conducts best", "lowest_plasmon_eV": null, "interband_onset_eV": null, "reflectance_percent": {"450 nm": 55, "550 nm": 53, "633 nm": 55, "650 nm": 56}, "permittivity_at_633_nm": {"ε1": -0.78, "ε2": 21}, "interband_ε2": {"0.5 eV": 84, "0.75 eV": 65, "1 eV": 56, "1.25 eV": 41, "1.5 eV": 29, "2 eV": 20, "3 eV": 18, "5 eV": 13}, "plasmonic_quality_−ε1/ε2_at_633_nm": 0.04, "colour_CIELAB": {"L*": 78, "a*": 1, "b*": -2, "C*": 2}, "sunlight_absorbed_by_an_opaque_piece_percent": 37, "daylight_through_a_10_nm_film_percent": 20, "width_of_hyperbolic_range_eV": 0.0, "absorption_of_a_small_sphere_in_water_um2_per_um3": {"400 to 700 nm": 12, "700 to 1350 nm": 4.1}, "mean_interband_ε2_from_800_to_2500_nm": 53}, "structure": {"cell": {"a": 4.722, "b": 5.206, "c": 7.675, "beta": 127.76}, "sites": [["W", "4e", 0.1386, 0.0811, 0.3794], ["Mo", "4e", 0.3764, 0.58, 0.6252], ["C", "4e", 0.1193, 0.2465, 0.6218]], "relaxed_in": "r²SCAN", "starting_structure": "a calculated one from the Alexandria database"}, "ground_state": {"method": "r²SCAN", "program": "dft", "energy_above_hull_meV_per_atom": 44, "magnetic_order": "none"}, "notes_on_the_results": {"notes": ["The free electrons' plasma energy is 4.68 eV (5.0 at 6° from a, 4.9 along b and 4.1 nearly perpendicular to the ab plane). The plasmon is given for light polarised in the direction in which the crystal conducts best. That polarisation's ε₁ first rises through zero at 2.07 eV, but with an ε₂ of 20 that is too damped to count as a plasmon. That polarisation has no plasmon up to 24 eV.", "For light polarised in the direction in which the crystal conducts best, the ε₂ of the transitions between bands is already over 1 at 0.3 eV, the lowest energy that is looked at, so no onset is given.", "At 633 nm, by axis, ε is −3.0 + 19i at 13° from a, −1.7 + 22i at 25° from c and 2.3 + 20i along b. Depending on the polarisation, the reflectance runs from 52 to 57%, a contrast of 5 points.", "The absorption of a small sphere of it in water has no strong, clear peak between 0.5 and 5 eV, but rises to 41 μm² per μm³ by 5 eV. The sphere's plasmon needs ε₁ near −3.5 and a small ε₂.", "From 2.90 eV to 5.18 eV, ε₁ is negative for one polarisation and positive for another, and that is the widest of several such stretches. But to count as hyperbolic it has to be larger in size than ε₂ in both, and no such range is 0.05 eV wide. Within that stretch it comes nearest at 4.72 eV, where ε is −2.3 + 13i along b and 2.1 + 13i perpendicular to the ab plane."]}, "run_times": {"this_property": ["r²SCAN single point with independent-particle optics (12 atoms, 420 k-points, 210-point k-mesh for the optics, 156 bands, k·p interpolation between the k-points): 39 s on 16 vCPUs (AMD EPYC)."]}}